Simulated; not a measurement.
{"formula": "BiCuPtSe3", "space_group": "P2_12_12_1", "property": "refractive index and optical absorption", "method": {"name": "r²SCAN with spin–orbit coupling, by independent particles, with the shift that would give HSE06's gap without the coupling, and without excitons, local fields or phonons", "program": "dft", "known_error": "In our tests it missed 15 measured gaps of compounds of Tl, Pb or Bi by 0.4 eV on average, mostly too low, and eight refractive indices were 4% too high."}, "notes": ["Each transition is smeared by 0.1 eV, which limits how well an onset is placed.", "The onsets share the error of HSE06's gap. In our tests on nine compounds of Pd, Pt or Ir without moments, none an oxide, fluoride or chloride, HSE06 missed the measured gap by 0.3 eV on average, either way.", "The remaining notes are on the crystal's structure and ground state.", "The ground state's band edges weren't searched for again with spin–orbit coupling, so its gap with that may be too wide. The ground state's two gaps alone don't show whether spin–orbit coupling has inverted the bands.", "r²SCAN puts Cu's and Ag's filled d levels too high, so such a compound's gap is typically 0.6 to 1.1 eV too narrow, and can close.", "With spin–orbit coupling a gap in r²SCAN is usually too narrow, unless the bands are inverted, so it needn't be nearer the real one than the gap without."], "caution": "Some of these results are doubtful; see the notes after them.", "values": {"refractive_index_at_long_wavelengths": 4.56, "electronic_permittivity": 20.8, "refractive_index_at_589_nm": 4.19, "refractive_index_at_589_nm_by_polarisation": {"along a": 4.19, "along b": 4.12, "along c": 4.25}, "birefringence_at_long_wavelengths": 0.422, "birefringence_at_589_nm": 0.13, "abbe_number": null, "onset_of_direct_absorption_at_1_per_μm_eV": 0.85, "onset_above_band_gap_eV": 0.06, "onset_of_direct_absorption_at_10_per_μm_eV": 1.15, "direct_absorption_at_589_nm_per_μm": 56, "efficiency_of_an_ideal_solar_cell_0.5_μm_thick_by_direct_absorption_percent": 24.9}, "structure": {"cell": {"a": 5.094, "b": 8.076, "c": 13.314}, "sites": [["Bi", "4a", 0.1098, 0.1213, 0.138], ["Cu", "4a", 0.0319, 0.1135, 0.4426], ["Pt", "4a", 0.0077, 0.6365, 0.7489], ["Se", "4a", 0.2389, 0.1364, 0.9126], ["Se", "4a", 0.2399, 0.634, 0.9121], ["Se", "4a", 0.2446, 0.3836, 0.7011]], "relaxed_in": "r²SCAN", "starting_structure": "a calculated one from the Open Quantum Materials Database"}, "ground_state": {"method": "r²SCAN", "program": "dft", "energy_above_hull_meV_per_atom": 0, "magnetic_order": "none"}, "notes_on_the_results": {"notes": ["Every transition is moved up by 0.50 eV, which without the coupling would make the least direct gap 1.02 eV, as in HSE06. The coupling narrows r²SCAN's least direct gap by 0.22 eV, to 0.31 eV, which the shift makes 0.81 eV. It narrows r²SCAN's band gap by 0.18 eV, and the same change turns the 0.97 eV in HSE06 into 0.80 eV.", "Some polarisation reaches 1 per μm at 0.81 eV, and at 0.97 eV all of them do, a spread of 0.17 eV. By axis, it is first reached at 0.97 eV along a, 0.81 eV along b and 0.93 eV along c.", "Up to 8 eV, the mean ε₂, smoothed by 0.1 eV, has a peak of 22 at 1.6 eV.", "Light of 589 nm lies above the direct gap, so the index there is the real part of a complex one, which we haven't tested and which can change fast with the wavelength. The mean index doesn't rise from 656 nm to 486, where it is 4.61 and 3.54, so it has no Abbe number.", "Sunlight (AM1.5G) offers 54.6 mA/cm² above the band gap of 0.80 eV, of which a film 500 nm thick on a mirror, with no reflection at its front, absorbs 52.6. With only the radiative loss of a perfect absorber with that gap, a film's efficiency would be 24.9%. That is as uncertain as the absorption near the edge.", "Without the coupling, by the same functional and shift, absorption would reach 1 per μm at 1.09 eV, which is 0.12 eV above its band gap of 0.97 eV; the spread between polarisations would be 0.16 eV; at 589 nm the absorption would be 52 per μm and the index 4.65; a film's efficiency would be 27.9%.", "The shift exceeds the unshifted direct gap with the coupling, so the strength of the absorption near the edge is uncertain. The coupling could be strong enough here to have inverted the bands, which this crystal's symmetry wouldn't show. If it has, this isn't an ordinary insulator's spectrum."]}, "run_times": {"this_property": ["HSE06 single point with band energies (24 atoms, 30 k-points, bands at 13 k-points): 1.8 min on 32 vCPUs (AMD EPYC).", "HSE06 single point (24 atoms, 30 k-points): 62 s on 32 vCPUs (AMD EPYC).", "r²SCAN+SOC single point with band energies (24 atoms, 30 k-points, with a search for the band edges over many further k-points): 81 s on 16 vCPUs (AMD EPYC).", "r²SCAN+SOC ground state and band symmetries (24 atoms, 48 k-points): 13 min on 16 vCPUs (Intel Xeon).", "r²SCAN+SOC single point with independent-particle optics (24 atoms, 64 k-points, 512-point k-mesh for the optics, 644 bands): 20 min on 16 vCPUs (AMD EPYC).", "r²SCAN single point with independent-particle optics (24 atoms, 64 k-points, 512-point k-mesh for the optics, 322 bands): 3.4 min on 16 vCPUs (AMD EPYC).", "r²SCAN single point with independent-particle optics (24 atoms, 60 k-points, 30-point k-mesh for the optics, 322 bands, k·p interpolation between the k-points): 4.7 min on 4 vCPUs (AMD EPYC).", "Together these used 12 vCPU-hours."]}}